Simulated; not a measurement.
{"material": "amorphous SiO₂/largely crystalline HfO₂ with an oxide layer of 75% Ga and 25% Ti", "family": "dipole layers between amorphous silica and largely crystalline hafnia", "design": {"dopant": "Ga", "codopant": "Ti", "share": 25}, "added_cations_1e14_per_cm2": {"Ga": 5.44, "Ti": 1.81}, "method": "Learned potentials made this structure. NEP89 quenched the two films, and PET-MAD relaxed them, and then, with every mass set to 25 u, melted the middle of the stack at 5000 K, held it at 3200 K for 4.5 ps, cooled it to 1400 K in 9 ps and then to 100 K, and relaxed it. r²SCAN at 500 eV (PAW, Γ point, dipole correction) then relaxed it for up to 12 steps, towards 0.12 eV/Å. Atoms tagged 0 stayed where the potentials put them, and those tagged 2 moved as one body. The undoped stacks' and crystalline oxides' values were calculated beforehand in the DFT code, with the same PAW files. A threshold shift is the vacuum step of a blank, which is the same stack with a layer of HfO₂, less this stack's.", "check_against_measurements": "This method missed its check: for six elements, differences between mean shifts were 0.32 V off, where 0.25 was allowed and predicting no change gives 0.44. That supports a large change's direction, and not its size. The other quantities are unchecked. No measured shift was compared for Ga. Measured with Ti alone, in other stacks: about +0.25 V for 1 nm of its oxide (Maeng et al., Applied Physics Letters 96, 082905, 2010).", "limits": "There is no silicon channel, gate metal or fixed charge, and the layer was put at the interface by hand. The potentials have no explicit long-range electrostatics. PET-MAD's energies favour large dipoles more than r²SCAN's do, so it probably exaggerates differences between layers. The slab's free faces can set its gap. The melt's height is fixed by an assumed volume for each oxide, which the added thickness mostly repeats.", "note": "This is one small glass. Its step scatters from glass to glass by 0.6 to 1.2 V, depending on the layer, so only the mean of many is a prediction. A state's shares are as the DFT code divides it among the atoms, and another division would give other shares.", "zero_of_the_shifts": "The blank only adds HfO₂ to HfO₂, which should shift nothing, yet its vacuum step lies 0.26 ± 0.05 V from that of the stack with no layer, for an unknown cause. So the zero of these shifts is unsure by about that much, and those from the blank were mostly more negative than the measured ones.", "threshold_shift_of_all_cells_V": {"mean": 0.077, "standard_error": 0.066, "cells": 128, "mean_from_the_stack_with_no_layer": 0.342}, "r2SCAN": {"vacuum_step_hafnia_less_silica_eV": -1.021, "slab_gap_eV": 3.486, "highest_filled_state_shares": {"O": 0.95, "Si": 0.0, "Hf": 0.04, "Ga": 0.0, "Ti": 0.0}, "lowest_empty_state_shares": {"O": 0.2, "Si": 0.0, "Hf": 0.03, "Ga": 0.01, "Ti": 0.76}, "threshold_shift_V": -0.124, "largest_force_left_eV_per_angstrom": 0.052, "dopants": {"Ga": {"effective_coordination_number": 3.93, "oxygen_bond_angstrom": 1.857, "share_of_its_oxygens_on_Si": 0.36, "share_of_its_oxygens_on_Hf": 0.68}, "Ti": {"effective_coordination_number": 4.37, "oxygen_bond_angstrom": 1.884, "share_of_its_oxygens_on_Si": 0.11, "share_of_its_oxygens_on_Hf": 0.78}}, "Si_O_Si_bridges": 40, "oxygens_on_one_Si": 16, "O_O_bonds": 0}, "structure_from_the_learned_potentials": {"cell_angstrom": [10.5, 10.5, 29.0], "elements": "O O O O O O O O O Si O O Si Si O Si Si Si O O O O O O O Si O O O O O Si O O O O O O O O O O Si Si Si O Si O O O Si O O O Si Si O O Si Si Si O Si O Si Si O O Si O Si Si O Hf O O Hf Hf Hf O O Hf Hf O O O O Hf O O O O Hf Hf Hf Hf Hf O O O O Hf Hf O O O Hf O Hf O O O Hf Hf O O Hf O O Hf O Hf O O O Hf Hf O O O O O O Hf O O O O O O O O O O O O Ga O O O O O Ga O Ga Ga O O O O Ga Ti Ti O Ga", "tags": "011011101101010001010010001001110010000111001101111111010001000001001111211122121221111211221111112221122222122211212222221212211111221222121111111111111111111111111", "positions_angstrom": [[2.528, 2.356, 7.977], [4.246, 6.196, 9.692], [8.543, 10.354, 10.751], [9.384, 2.866, 5.704], [3.73, 4.727, 14.446], [0.051, 1.305, 12.859], [9.828, 7.64, 15.13], [5.701, 1.542, 8.362], [2.61, 0.944, 12.157], [2.979, 7.226, 9.833], [9.777, 0.232, 5.974], [1.779, 6.739, 10.86], [1.121, 2.605, 8.751], [7.085, 0.403, 11.149], [4.651, 5.591, 5.434], [5.046, 5.304, 8.588], [5.757, 1.38, 6.749], [9.767, 9.572, 10.048], [10.267, 6.33, 7.789], [6.825, 1.965, 10.718], [6.161, 8.542, 8.092], [0.676, 4.146, 8.594], [10.386, 2.203, 15.8], [8.3, 8.687, 6.422], [2.06, 7.514, 8.575], [2.782, 2.344, 6.358], [5.22, 2.912, 17.835], [6.246, 7.569, 5.649], [6.214, 5.723, 7.557], [0.601, 10.231, 10.787], [10.239, 6.367, 12.489], [0.07, 6.631, 10.959], [2.756, 3.814, 5.67], [6.211, 10.37, 6.275], [4.205, 1.95, 10.321], [10.495, 1.789, 7.909], [9.468, 9.701, 8.428], [2.093, 6.323, 6.265], [4.251, 1.66, 6.136], [3.958, 8.567, 9.961], [1.577, 2.446, 10.333], [5.966, 10.151, 10.255], [6.706, 8.83, 6.595], [8.045, 3.649, 6.29], [1.058, 0.214, 12.278], [4.811, 5.785, 12.334], [3.29, 5.213, 6.253], [4.48, 8.796, 12.857], [2.339, 4.728, 16.522], [6.351, 7.639, 10.628], [4.53, 4.405, 13.076], [5.652, 4.012, 9.399], [5.917, 3.698, 13.481], [9.919, 8.014, 10.399], [1.117, 7.121, 7.304], [2.951, 2.299, 11.228], [1.428, 1.684, 5.709], [7.371, 4.934, 5.462], [9.78, 4.975, 8.556], [2.232, 4.964, 14.94], [6.162, 5.963, 5.951], [6.855, 2.518, 6.314], [9.676, 9.382, 6.857], [8.59, 4.231, 7.73], [10.389, 1.69, 6.278], [5.614, 8.706, 9.647], [3.717, 4.89, 7.783], [0.492, 8.458, 6.612], [6.989, 10.433, 14.344], [9.71, 5.475, 10.109], [5.622, 2.418, 9.706], [6.055, 6.777, 17.755], [3.432, 9.094, 23.566], [5.254, 1.506, 19.37], [3.51, 2.784, 19.669], [5.402, 10.473, 14.902], [1.683, 2.693, 23.136], [1.684, 7.942, 23.133], [9.03, 1.86, 19.499], [6.935, 6.653, 23.502], [3.595, 0.197, 19.995], [3.432, 5.278, 22.035], [5.184, 7.941, 23.134], [9.014, 3.868, 13.801], [10.427, 0.27, 19.903], [8.95, 3.364, 18.046], [8.99, 0.723, 17.815], [10.437, 0.028, 22.035], [4.968, 10.222, 17.936], [1.873, 2.664, 17.671], [10.431, 3.844, 23.559], [5.182, 9.408, 21.746], [1.849, 1.549, 19.479], [4.905, 8.997, 19.612], [6.961, 4.057, 18.164], [3.509, 10.17, 13.82], [9.991, 5.679, 14.343], [7.342, 3.382, 16.188], [10.434, 6.654, 23.502], [3.435, 1.404, 23.508], [1.684, 4.158, 21.744], [3.509, 4.099, 18.056], [1.293, 8.291, 15.551], [8.686, 9.412, 21.742], [1.686, 1.431, 21.554], [8.687, 6.683, 21.548], [8.683, 2.691, 23.129], [10.434, 9.096, 23.56], [0.369, 4.346, 17.949], [6.931, 3.842, 23.555], [5.18, 1.429, 21.548], [6.935, 1.402, 23.499], [10.366, 9.506, 18.152], [8.644, 6.856, 19.323], [5.183, 6.68, 21.55], [10.455, 8.047, 19.636], [5.182, 2.692, 23.129], [8.683, 4.161, 21.741], [8.689, 1.432, 21.546], [10.433, 5.277, 22.034], [1.686, 6.68, 21.55], [6.934, 0.026, 22.033], [1.555, 9.563, 13.35], [3.434, 3.845, 23.561], [7.534, 6.1, 17.433], [6.932, 5.278, 22.034], [3.434, 0.027, 22.039], [10.07, 5.516, 19.41], [3.325, 7.916, 19.457], [5.107, 5.475, 17.939], [7.042, 2.532, 19.546], [1.657, 0.188, 18.006], [1.686, 9.406, 21.742], [8.685, 7.944, 23.13], [6.538, 10.463, 19.978], [3.433, 6.653, 23.505], [10.434, 1.403, 23.505], [5.181, 4.159, 21.739], [2.154, 5.315, 19.002], [6.934, 9.094, 23.559], [8.781, 8.234, 17.601], [7.272, 5.303, 19.83], [6.354, 7.697, 19.058], [0.276, 2.843, 19.65], [7.489, 8.949, 14.817], [3.251, 8.999, 15.482], [7.318, 4.161, 14.526], [0.371, 10.03, 16.058], [10.188, 5.175, 16.341], [2.619, 1.136, 15.116], [1.62, 6.454, 14.67], [3.458, 3.482, 12.204], [1.656, 7.15, 19.336], [1.233, 7.916, 17.458], [5.271, 7.438, 12.053], [8.6, 1.941, 16.403], [5.752, 7.735, 16.491], [1.096, 4.11, 14.109], [7.93, 1.052, 14.952], [6.864, 0.142, 12.731], [10.382, 2.668, 13.998], [8.146, 7.578, 15.83], [1.387, 1.136, 16.358], [7.879, 6.011, 14.741], [4.881, 9.368, 16.347]]}, "structure_after_r2SCAN": {"cell_angstrom": [10.5, 10.5, 29.0], "elements": "O O O O O O O O O Si O O Si Si O Si Si Si O O O O O O O Si O O O O O Si O O O O O O O O O O Si Si Si O Si O O O Si O O O Si Si O O Si Si Si O Si O Si Si O O Si O Si Si O Hf O O Hf Hf Hf O O Hf Hf O O O O Hf O O O O Hf Hf Hf Hf Hf O O O O Hf Hf O O O Hf O Hf O O O Hf Hf O O Hf O O Hf O Hf O O O Hf Hf O O O O O O Hf O O O O O O O O O O O O Ga O O O O O Ga O Ga Ga O O O O Ga Ti Ti O Ga", "tags": "011011101101010001010010001001110010000111001101111111010001000001001111211122121221111211221111112221122222122211212222221212211111221222121111111111111111111111111", "positions_angstrom": [[2.528, 2.356, 7.977], [4.241, 6.199, 9.682], [8.45, 10.265, 10.766], [9.384, 2.866, 5.704], [3.476, 4.802, 14.326], [-0.102, 1.346, 12.751], [9.515, 7.616, 15.023], [5.701, 1.542, 8.362], [2.494, 0.963, 12.136], [2.955, 7.208, 9.841], [9.777, 0.232, 5.974], [1.744, 6.712, 10.856], [1.121, 2.605, 8.751], [7.0, 0.38, 11.105], [4.651, 5.591, 5.434], [5.046, 5.304, 8.588], [5.757, 1.38, 6.749], [9.706, 9.557, 10.036], [10.267, 6.33, 7.789], [6.822, 1.956, 10.695], [6.161, 8.542, 8.092], [0.676, 4.146, 8.594], [10.054, 2.211, 15.695], [8.3, 8.687, 6.422], [2.06, 7.514, 8.575], [2.782, 2.344, 6.358], [4.801, 2.847, 17.689], [6.246, 7.569, 5.649], [6.214, 5.723, 7.557], [0.521, 10.276, 10.713], [10.124, 6.388, 12.453], [0.034, 6.624, 10.944], [2.756, 3.814, 5.67], [6.211, 10.37, 6.275], [4.192, 1.957, 10.363], [10.495, 1.789, 7.909], [9.468, 9.701, 8.428], [2.093, 6.323, 6.265], [4.251, 1.66, 6.136], [3.922, 8.557, 9.95], [1.521, 2.408, 10.312], [5.891, 10.178, 10.17], [6.706, 8.83, 6.595], [8.045, 3.649, 6.29], [0.919, 0.256, 12.212], [4.72, 5.833, 12.309], [3.29, 5.213, 6.253], [4.288, 8.804, 12.827], [2.045, 4.636, 16.375], [6.312, 7.693, 10.667], [4.32, 4.455, 12.993], [5.637, 4.008, 9.398], [5.64, 3.631, 13.378], [9.91, 8.003, 10.359], [1.117, 7.121, 7.304], [2.884, 2.298, 11.199], [1.428, 1.684, 5.709], [7.371, 4.934, 5.462], [9.78, 4.975, 8.556], [1.967, 4.961, 14.818], [6.162, 5.963, 5.951], [6.855, 2.518, 6.314], [9.676, 9.382, 6.857], [8.59, 4.231, 7.73], [10.389, 1.69, 6.278], [5.574, 8.705, 9.633], [3.717, 4.89, 7.783], [0.492, 8.458, 6.612], [6.726, 10.408, 14.261], [9.684, 5.458, 10.102], [5.601, 2.415, 9.707], [5.673, 6.71, 17.609], [2.975, 9.012, 23.426], [4.828, 1.433, 19.224], [3.101, 2.713, 19.545], [5.151, 10.493, 14.85], [1.226, 2.612, 22.996], [1.226, 7.861, 22.994], [8.594, 1.76, 19.364], [6.478, 6.572, 23.363], [3.155, 0.118, 19.855], [2.975, 5.197, 21.896], [4.726, 7.86, 22.995], [8.739, 3.862, 13.672], [9.971, 0.17, 19.766], [8.543, 3.271, 17.897], [8.593, 0.649, 17.658], [9.979, -0.053, 21.895], [4.573, 10.169, 17.825], [1.465, 2.626, 17.576], [9.974, 3.762, 23.42], [4.724, 9.327, 21.607], [1.436, 1.492, 19.36], [4.484, 8.919, 19.49], [6.539, 3.98, 18.013], [3.298, 10.172, 13.772], [9.711, 5.663, 14.261], [6.965, 3.346, 16.038], [9.977, 6.573, 23.362], [2.977, 1.322, 23.369], [1.226, 4.076, 21.604], [3.116, 4.048, 17.943], [0.978, 8.306, 15.412], [8.228, 9.331, 21.603], [1.228, 1.35, 21.414], [8.229, 6.602, 21.408], [8.226, 2.61, 22.989], [9.977, 9.014, 23.42], [-0.044, 4.252, 17.85], [6.473, 3.761, 23.416], [4.722, 1.348, 21.408], [6.477, 1.321, 23.36], [9.963, 9.454, 18.003], [8.228, 6.771, 19.2], [4.726, 6.599, 21.411], [10.042, 7.959, 19.473], [4.724, 2.611, 22.99], [8.225, 4.079, 21.601], [8.231, 1.351, 21.407], [9.975, 5.196, 21.894], [1.228, 6.598, 21.411], [6.476, -0.056, 21.894], [1.343, 9.573, 13.264], [2.976, 3.764, 23.422], [7.15, 6.031, 17.298], [6.475, 5.196, 21.894], [2.976, -0.054, 21.9], [9.623, 5.41, 19.301], [2.91, 7.838, 19.326], [4.716, 5.416, 17.792], [6.619, 2.452, 19.388], [1.247, 0.145, 17.89], [1.229, 9.325, 21.602], [8.227, 7.863, 22.991], [6.112, 10.392, 19.85], [2.976, 6.571, 23.366], [9.976, 1.322, 23.366], [4.723, 4.077, 21.6], [1.717, 5.259, 18.865], [6.476, 9.012, 23.42], [8.38, 8.177, 17.46], [6.836, 5.224, 19.681], [5.946, 7.636, 18.912], [-0.17, 2.748, 19.531], [7.172, 8.91, 14.706], [2.956, 8.974, 15.387], [7.042, 4.142, 14.393], [0.007, 10.021, 15.909], [9.837, 5.144, 16.248], [2.317, 1.11, 15.059], [1.332, 6.447, 14.624], [3.251, 3.574, 12.096], [1.241, 7.094, 19.179], [0.867, 7.912, 17.311], [5.184, 7.493, 12.057], [8.261, 1.937, 16.289], [5.397, 7.669, 16.34], [0.831, 4.109, 13.995], [7.686, 1.033, 14.816], [6.636, 0.094, 12.65], [10.114, 2.678, 13.897], [7.825, 7.528, 15.714], [1.03, 1.107, 16.246], [7.578, 5.983, 14.599], [4.589, 9.319, 16.242]]}, "run_times": ["melt and quench of 2 cells with the learned potential PET-MAD, 64 runs (165 atoms): 2,139 to 5,651 s each on 4 vCPUs (AMD EPYC, Intel Xeon).", "r²SCAN relaxation, 128 runs (165 atoms): 107 to 778 s each on 16 vCPUs (AMD EPYC, Intel Xeon).", "HSE06 single point, 4 runs (165 atoms): 545 to 797 s each on 16 vCPUs (AMD EPYC)."]}